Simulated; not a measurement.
{"formula": "C16H6O8Pb2", "space_group": "C2/m", "property": "orbital make-up of the electronic states", "method": {"name": "r²SCAN+rVV10, with Löwdin's projections of the states", "program": "our DFT code", "known_error": "In our tests on 61 crystals, our DFT code and VASP agreed within 0.05 eV on a centre and 1 point on a share nine times in ten, but another choice of orbitals often changes a share by 10 to 60% of itself, and typically moves a centre by 0.1 eV, or by 0.3 for an early metal's d and 0.7 for a metal's p."}, "notes": ["Our DFT code projects the states on free atoms' orbitals, made orthogonal by Löwdin's method, and our own script averages over energy, so counts and shares are approximate.", "A shell's centre is the mean energy of the middle 80% of its filled states, over all its element's atoms, and its marks are the means around their 10% and 90% points. Its count includes its share of the bonds, so a formally empty shell has one too.", "Energies are from the valence-band top, and states are counted down to −12 eV, or −17 for Pb 6s. A shell may have gaps between its marks, so its centre is a mean and needn't be a level. Weight in a distant band can pull a mark far out, and the centre too.", "The shares of the highest filled and the lowest empty state are means over any states that are degenerate with them. Those within 0.3 eV can differ, since a flatter band nearby can outweigh that state.", "The rest of the states lies in shells that aren't named, such as most elements' outer s, or in no orbital, as between the atoms.", "These states are calculated without spin–orbit coupling, which would split Pb 6p.", "The remaining notes are on the crystal's structure and ground state.", "The gap in r²SCAN+rVV10 is typically 20 to 30% too narrow, by our tests."], "caution": "Some of these results are doubtful; see the notes after them.", "structure": {"cell": {"a": 9.13, "b": 18.686, "c": 4.608, "beta": 117.89}, "sites": [["Pb", "4g", 0, 0.2254, 0], ["H", "4i", 0.113, 0, 0.396], ["H", "8j", 0.0911, 0.3847, 0.7246], ["C", "4i", 0.1986, 0, 0.6556], ["C", "4i", 0.4344, 0, 0.3263], ["C", "8j", 0.1305, 0.4361, 0.8449], ["C", "8j", 0.1889, 0.1323, 0.6407], ["C", "8j", 0.2466, 0.4358, 0.1757], ["O", "8j", 0.1202, 0.1274, 0.3308], ["O", "8j", 0.2047, 0.1908, 0.7917]], "relaxed_in": "r²SCAN+rVV10", "starting_structure": "a measured one from the Crystallography Open Database"}, "values": {"filled_shells": {"Pb 6s": {"electrons_per_atom": 1.9, "centre_eV": -5.73, "lower_mark_eV": -9.1, "upper_mark_eV": -1.1}, "Pb 6p": {"electrons_per_atom": 1.0, "centre_eV": -3.85, "lower_mark_eV": -8.0, "upper_mark_eV": -1.2}, "H 1s": {"electrons_per_atom": 0.7, "centre_eV": -5.97, "lower_mark_eV": -10.3, "upper_mark_eV": -3.4}, "C 2p": {"electrons_per_atom": 2.6, "centre_eV": -5.17, "lower_mark_eV": -10.0, "upper_mark_eV": -1.2}, "O 2p": {"electrons_per_atom": 4.7, "centre_eV": -3.61, "lower_mark_eV": -7.6, "upper_mark_eV": -1.1}}, "shares_within_0.3_eV_of_the_valence_band_top_percent": {"C 2p": 96, "O 2p": 3, "the rest": 1}, "shares_within_0.3_eV_of_the_conduction_band_bottom_percent": {"C 2p": 80, "O 2p": 12, "Pb 6p": 3, "the rest": 5}, "shares_of_the_highest_filled_state_percent": {"C 2p": 97, "O 2p": 2}, "shares_of_the_lowest_empty_state_percent": {"C 2p": 85, "O 2p": 5, "Pb 6p": 5, "the rest": 5}}, "ground_state": {"method": "r²SCAN+rVV10", "program": "our DFT code", "energy_above_hull_meV_per_atom": 172, "magnetic_order": "none"}, "notes_on_the_results": {"notes": ["What a shell has below the lowest energy that is counted, as in the 2s bands of N, O and F, is left out, so its count can be short. That limit may run through a band here, so the marks and centres of H 1s may depend on it."]}, "run_times": {"this_property": ["Our DFT code, r²SCAN+rVV10 single point with density of states (32 atoms, 6×6×6 k-mesh, 13×13×13 k-mesh for the density of states): 2.2 min on 16 vCPUs (AMD EPYC)."]}}